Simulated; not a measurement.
{"formula": "MoFe4Ir15", "space_group": "P4/mmm", "property": "magnetic ground state among collinear orders", "method": {"name": "r²SCAN", "program": "dft", "known_error": "On metals of V to Ni other than oxides and halides in our tests, it told rightly whether a magnet has a net moment or is an antiferromagnet in 82 of 96, made strong magnets' net moments 14% too large on average, and gave moments to 13 of 22 that have no magnetic order. Its competing phases and elements may have used any of our builds. Put on one zero, their energies agreed within 0.13 meV per atom in nine of ten, but about one magnetic run in fifty ended in another state."}, "notes": ["The moments are spins alone, and a site's is that within a sphere whose radius is about 0.4 of its atom's shortest bond.", "A label such as Fe1 counts that element's sites, in the structure's order.", "The values with spin–orbit coupling rest on a further run, with no atom moved and the spins started along c. All the others leave it out.", "r²SCAN puts the magnetic metals Cr, Fe and Co too low in energy beside many of their compounds, so one that has been made can seem unstable, most of all where that element is among its competing phases.", "Plain r²SCAN's moments in the antiferromagnetic metals that we tested were about right where the measured ones are large, but 1 to 2 μB too high where those are about 2 μB or less. Plain r²SCAN also gives moments, small or large, to many metals that have no magnetic order."], "caution": "Some of these results are doubtful; see the notes after them.", "structure": {"cell": {"a": 3.817, "c": 19.129}, "sites": [["Mo", "1a", 0, 0, 0], ["Fe", "2g", 0, 0, 0.2041], ["Fe", "2g", 0, 0, 0.4007], ["Ir", "1c", 0.5, 0.5, 0], ["Ir", "2e", 0, 0.5, 0.5], ["Ir", "2h", 0.5, 0.5, 0.2008], ["Ir", "2h", 0.5, 0.5, 0.4006], ["Ir", "4i", 0, 0.5, 0.1001], ["Ir", "4i", 0, 0.5, 0.3011]], "relaxed_in": "r²SCAN", "starting_structure": "a calculated one from the Alexandria database"}, "values": {"magnetic_order": "antiferromagnetic", "kind_of_order_is_decided_in_this_method": true, "net_moment_μB_per_formula_unit": 0.0, "site_moments_μB": {"Fe1": [3.29, -3.29], "Fe2": [3.23, -3.23], "Ir2": [0.06, -0.06, 0.0]}, "with_spin_orbit": {"sizes_of_spin_moments_μB": {"Fe": 3.24}}, "without_it_on_the_same_k_points": {"sizes_of_spin_moments_μB": {"Fe": 3.26}}, "list_of_orders": [{"order": "the ground state's order (spins opposed in all of the Fe1–Fe2 pairs at 3.76 Å, none of the Fe2–Fe2 pairs at 3.79 Å, half at 3.83 Å and all of the Fe1–Fe1 pairs at 7.77 Å)", "energy_meV_per_magnetic_atom": -64}, {"order": "spins opposed in all of the Fe1–Fe2 pairs at 3.76 Å, none of the Fe2–Fe2 pairs at 3.79 Å, half at 3.83 Å and none of the Fe1–Fe1 pairs at 7.77 Å", "energy_meV_per_magnetic_atom": -59}, {"order": "spins opposed in none of the Fe1–Fe2 pairs at 3.76 Å, all of the Fe2–Fe2 pairs at 3.79 Å, half at 3.83 Å and none of the Fe1–Fe1 pairs at 7.77 Å", "energy_meV_per_magnetic_atom": -59}, {"order": "parallel spins", "energy_meV_per_magnetic_atom": 0}]}, "ground_state": {"method": "r²SCAN", "program": "dft", "energy_above_hull_meV_per_atom": 16}, "notes_on_the_results": {"notes": ["By their coarse meshes of k-points, the list's energies can be several meV off.", "Spins are opposed in all of the Fe1–Fe2 pairs at 3.76 Å and in none of the Fe2–Fe2 pairs at 3.80 Å.", "This is the lowest state found from 27 collinear starts. The list's distances and energies, per Fe, are from rougher runs with fewer k-points, on the structure relaxed from parallel spins. With the two compared states relaxed and with the full k-points, this state lies 66 meV per Fe below parallel spins. The list leaves out further states, from −58 up."]}}